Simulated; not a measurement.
{"formula": "ScTiCu4Ga2", "space_group": "P4/mmm", "property": "Bader charges", "method": {"name": "r²SCAN, with Bader's analysis of the density", "program": "our DFT code", "known_error": "In our tests on over 100 crystals, our DFT code's and VASP's mean charges of an element differed by 0.01 e in the median, and by about 0.3 e at most, in perchlorates, where our DFT code's match a calculation with all the electrons."}, "notes": ["Sites are numbered by element in the order of the structure's list, and are given only where an element's atoms differ by 0.05 e or more.", "A Bader charge is not an oxidation state: in a salt it's usually smaller, and in an alloy it also counts how the atoms share the space.", "Our own script averages the atoms' charges, and gives any maximum of the density on a bond between two like atoms of a non-metal or metalloid to those atoms.", "Electrons between the atoms, as in an electride, count as an atom's unless the density has a maximum there."], "structure": {"cell": {"a": 4.274, "c": 6.045}, "sites": [["Sc", "1a", 0, 0, 0], ["Ti", "1d", 0.5, 0.5, 0.5], ["Cu", "4i", 0, 0.5, 0.262], ["Ga", "1b", 0, 0, 0.5], ["Ga", "1c", 0.5, 0.5, 0]], "relaxed_in": "r²SCAN", "starting_structure": "a calculated one from the Open Quantum Materials Database"}, "values": {"mean_charges_e": {"Sc": 1.49, "Ti": 1.36, "Cu": -0.61, "Ga": -0.2}, "charges_of_unlike_sites_e": {"Ga1": -0.14, "Ga2": -0.26}, "mean_basin_volumes_Å3": {"Sc": 10.3, "Ti": 10.2, "Cu": 14.7, "Ga": 15.5}}, "ground_state": {"method": "r²SCAN", "program": "our DFT code", "energy_above_hull_meV_per_atom": 10, "magnetic_order": "none"}, "run_times": {"this_property": ["Our DFT code, r²SCAN single point with Bader charges (8 atoms, 768 k-points): 30 s on 4 vCPUs (AMD EPYC)."]}}